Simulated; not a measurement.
{"formula": "Sr2TeS", "space_group": "P4/mmm", "property": "band gap", "method": {"name": "HSE06, without phonons or spin–orbit coupling, but for the values that name the coupling", "program": "dft", "known_error": "In our tests on 150 semiconductors to which it gave 1 to 4 eV, HSE06 missed the measured gap by 0.3 eV on average, and was up to about 1 eV too narrow in ionic ones."}, "notes": ["The change that spin–orbit coupling makes to the gap is from HSE06 made self-consistent with it.", "In our tests on 16 gaps under 4 eV, HSE06 with the coupling was 0.2 eV narrower than measured on average, and it can be 1 eV narrower in an ionic crystal."], "structure": {"cell": {"a": 4.51, "c": 6.38}, "sites": [["Sr", "1a", 0, 0, 0], ["Sr", "1d", 0.5, 0.5, 0.5], ["Te", "1b", 0, 0, 0.5], ["S", "1c", 0.5, 0.5, 0]], "relaxed_in": "r²SCAN+rVV10", "starting_structure": "a calculated one from the Open Quantum Materials Database"}, "values": {"band_gap_eV": 2.72, "gap_type": "direct", "valence_top_at": "Γ", "conduction_bottom_at": "Γ", "least_direct_gap_eV": 2.72, "band_gap_with_spin_orbit_eV": 2.48, "least_direct_gap_with_spin_orbit_eV": 2.48}, "ground_state": {"method": "r²SCAN+rVV10", "program": "dft", "energy_above_hull_meV_per_atom": 106, "band_gap_eV": 2.29, "band_gap_with_spin_orbit_eV": 2.08, "magnetic_order": "none"}, "run_times": {"this_property": ["HSE06 single point with band energies (4 atoms, 64 k-points, bands at 1 k-point): 5 s on 16 vCPUs (AMD EPYC).", "HSE06 single point (4 atoms, 32 k-points): 4 s on 16 vCPUs (AMD EPYC).", "HSE06+SOC single point (4 atoms, 32 k-points): 18 s on 16 vCPUs (Intel Xeon).", "Together these used 7.2 vCPU-minutes."]}}